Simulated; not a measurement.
{"formula": "VCo2Zn", "space_group": "P4/mmm", "property": "relaxed structure and formation energy", "method": {"name": "r²SCAN", "program": "dft", "known_error": "On magnetic metals in our tests, it missed measured formation enthalpies by 0.08 eV per atom and volumes by 2% on average. Its competing phases and elements may have used any of our builds. Put on one zero, their energies agreed within 0.13 meV per atom in nine of ten, but about one magnetic run in fifty ended in another state."}, "notes": ["A learned potential took the relaxation's first steps, and DFT finished it. No distortion of lower symmetry was looked for, except any that an order of spins or orbitals brings, so the crystal may be unstable against one.", "The hull is built from a list of measured and predicted phases of these elements, in the same method. Most of those were relaxed by a learned potential and then loosely by DFT, which in a few left the potential's cell as it was.", "In our tests the cohesive energies of 22 transition metals missed by 0.4 eV per atom on average, and a compound carries its elements' errors in proportion.", "The states at the Fermi level are averaged over about 0.1 eV.", "The formation energy is relative to bcc V, ferromagnetic fcc Co (lower in r²SCAN than its usual form) and hcp Zn.", "r²SCAN puts the magnetic metals Cr, Fe and Co too low in energy beside many of their compounds, so one that has been made can seem unstable, most of all where that element is among its competing phases. In our tests, the formation energies of CoSb, Co₂P, Zr₂Co, HfCo₂, FeGe, FeSi and Cr₃Si lay about 0.1 to 0.2 eV per atom above measured ones, but those of Pt's alloys with Cr or Fe (CrPt₃, FePt, FePt₃ and Fe₃Pt) lay about as far below.", "r²SCAN can give a metal moments that are too large, or that the real one lacks, and can choose the wrong order."], "caution": "Some of these results are doubtful; see the notes after them.", "structure": {"cell": {"a": 2.862, "c": 5.765}, "sites": [["V", "1a", 0, 0, 0], ["Co", "2h", 0.5, 0.5, 0.237], ["Zn", "1b", 0, 0, 0.5]], "relaxed_in": "r²SCAN", "before_relaxation": {"source": "a calculated one from the Open Quantum Materials Database", "space_group": "P4/mmm", "cell": {"a": 2.898, "c": 5.554}, "sites": [["V", "1a", 0, 0, 0], ["Co", "2h", 0.5, 0.5, 0.2337], ["Zn", "1b", 0, 0, 0.5]]}}, "values": {"formation_energy_eV_per_atom": -0.114, "energy_above_hull_meV_per_atom": 42, "cohesive_energy_eV_per_atom": 4.01, "band_gap_eV": 0.0, "states_at_fermi_level_per_eV_per_atom": 0.61, "unenhanced_sommerfeld_coefficient_mJ_per_K2_per_mol_of_atoms": 1.43, "density_g_per_cm3": 8.24, "volume_Å3_per_atom": 11.8, "magnetic_order": "antiferromagnetic", "kind_of_order_is_decided_in_this_method": true, "net_moment_μB_per_formula_unit": 0.0, "dimensions_of_bonding": 3, "is_polar": false, "nearest_neighbours_Å": {"V–Co": 2.44, "Co–Zn": 2.53}, "neighbours": {"V": "8 Co at 2.44 Å, 4 V at 2.86 Å and 2 Zn at 2.88 Å", "Co": "4 V at 2.44 Å, 4 Zn at 2.53 Å and 5 Co (1 at 2.73 and 4 at 2.86 Å)", "Zn": "8 Co at 2.53 Å, 4 Zn at 2.86 Å and 2 V at 2.88 Å"}, "lowest_mixture_of_other_formulas": [{"formula": "VCo", "space_group": "Pm-3m", "share_of_atoms": 0.5, "formation_energy_eV_per_atom": -0.155, "structure_is_from": "the Materials Project"}, {"formula": "Co2Zn3", "space_group": "P4_132", "share_of_atoms": 0.417, "formation_energy_eV_per_atom": -0.069, "structure_is_from": "our own calculations"}, {"formula": "Co", "share_of_atoms": 0.083}], "energy_above_that_mixture_meV_per_atom": -7}, "notes_on_the_results": {"notes": ["The crystal lies 42 meV per atom above another structure of this formula, one from the Materials Project in space group Fm-3m. That structure has a formation energy of −0.155 eV per atom and 11.6 Å³ per atom, and is listed with 4 atoms in its primitive cell. On its own mesh of k-points, that structure's gap is zero in r²SCAN.", "In its magnetic order, a distortion strains the crystal by up to 2.0%, which is averaged out in the structure that is given."]}, "run_times": {"relaxation_and_ground_state": ["The learned potential PET-OMat, first guess at the structure, which DFT may not use (4 atoms): 7 s on 4 vCPUs (Intel Xeon).", "r²SCAN single point (4 atoms, 192 k-points, spin-polarised): 12 s on 4 vCPUs (AMD EPYC).", "r²SCAN relaxation, 2 runs (4 atoms, 810 k-points, spin-polarised): 20 s (8 steps) and 45 s (11 steps) on 4 vCPUs (AMD EPYC).", "r²SCAN relaxation, 4 runs (spin-polarised): from 11 s (8 atoms, 392 k-points, 7 steps) to 35 s (8 atoms, 2,048 k-points, 4 steps) on 16 vCPUs (AMD EPYC), summing to 80 s.", "r²SCAN single point, 16 runs (light settings): from 5 s (4 atoms, 648 k-points) to 21 s (8 atoms, 360 k-points, spin-polarised) on 4 vCPUs (AMD EPYC), summing to 3.3 min.", "r²SCAN single point, 2 runs (8 atoms, 2,048 k-points, spin-polarised): 12 to 22 s each on 16 vCPUs (AMD EPYC).", "r²SCAN single point with band energies (8 atoms, 2,048 k-points, bands at 353 k-points, spin-polarised): 32 s on 16 vCPUs (AMD EPYC).", "Together these used 58 vCPU-minutes."]}}